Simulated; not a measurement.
{"formula": "C4H12N2S2Zn", "space_group": "C2/c", "property": "spin–orbit splittings at the band edges", "method": {"name": "r²SCAN with spin–orbit coupling", "program": "dft", "known_error": "In our tests on 11 semiconductors with no atom heavier than tellurium, r²SCAN's split-off energies were typically 5% under the measured ones (in Carrier and Wei, arXiv:cond-mat/0403409), while its gaps are usually too narrow, and its spin splittings have had only one test against measurement (Sakano et al., arXiv:1205.3005)."}, "notes": ["The bands, and so the gap, were made self-consistent with spin–orbit coupling, with no atom moved.", "The crystal has an inversion, which with time reversal keeps every level twofold, so no band's spins are split.", "Coordinates of k are in the reciprocal axes of the conventional cell.", "The remaining notes are on the crystal's structure and ground state.", "In a crystal of molecules, the gap in r²SCAN+rVV10 was typically 35 to 45% narrower than by G₀W₀ in our tests."], "values": {"r²SCAN_gap_without_the_coupling_eV": 4.37, "r²SCAN_gap_with_the_coupling_eV": 4.37, "valence_top_at": "near k = (0.58, 0.47, −0.08)", "conduction_bottom_at": "near k = (0.54, 0, 0.02)", "valence_spin_splitting_meV": 0, "valence_spin_splitting_coefficient_α_eV_Å": 0, "conduction_spin_splitting_meV": 0, "conduction_spin_splitting_coefficient_α_eV_Å": 0}, "structure": {"cell": {"a": 17.914, "b": 4.822, "c": 9.911, "beta": 107.48}, "sites": [["N", "8f", 0.0829, 0.034, 0.3799], ["H", "8f", 0.0744, 0.0935, 0.4733], ["H", "8f", 0.0833, 0.2159, 0.3257], ["H", "8f", 0.163, 0.2757, 0.9751], ["H", "8f", 0.1688, 0.0116, 0.6984], ["H", "8f", 0.2073, 0.0464, 0.4554], ["H", "8f", 0.226, 0.2969, 0.7828], ["Zn", "4e", 0, 0.7797, 0.25], ["C", "8f", 0.1599, 0.099, 0.9044], ["C", "8f", 0.1696, 0.1938, 0.7645], ["S", "8f", 0.0917, 0.4306, 0.6668]], "relaxed_in": "r²SCAN+rVV10", "starting_structure": "a measured one from the Crystallography Open Database"}, "ground_state": {"method": "r²SCAN+rVV10", "program": "dft", "energy_above_hull_meV_per_atom": 107, "magnetic_order": "none"}, "notes_on_the_results": {"notes": ["Without the coupling, neither edge is a threefold level that lies clear of the other bands, so no split-off energy is given.", "The remaining notes are on the crystal's structure and ground state.", "Its volume ends 6% smaller than in the measured structure from which it began. The calculation leaves out thermal and zero-point expansion."]}, "run_times": {"this_property": ["r²SCAN single point (42 atoms, 24 k-points): 11 s on 4 vCPUs (AMD EPYC).", "r²SCAN single point (42 atoms, 108 k-points): 8 s on 16 vCPUs (AMD EPYC).", "r²SCAN single point with band energies, 3 runs (42 atoms, 24 k-points): from 4 s (bands at 15 k-points) to 9 s (bands at 67 k-points) on 16 vCPUs (AMD EPYC), summing to 20 s.", "r²SCAN+SOC single point with band energies (42 atoms, 24 k-points, with a search for the band edges over many further k-points): 20 s on 16 vCPUs (AMD EPYC).", "Together these used 14 vCPU-minutes."]}}